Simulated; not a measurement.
{"formula": "RbNa2AlF6", "space_group": "P2_1/c", "property": "Bader charges", "method": {"name": "r²SCAN, with Bader's analysis of the density", "program": "our DFT code", "known_error": "In our tests on over 100 crystals, our DFT code's and VASP's mean charges of an element differed by 0.01 e in the median, and by about 0.3 e at most, in perchlorates, where our DFT code's match a calculation with all the electrons."}, "notes": ["A Bader charge is not an oxidation state: in a salt it's usually smaller, and in an alloy it also counts how the atoms share the space.", "Our own script averages the atoms' charges, and gives any maximum of the density on a bond between two like atoms of a non-metal or metalloid to those atoms.", "The remaining notes are on the crystal's structure and ground state.", "The gap of a halide in r²SCAN is typically 25 to 35% too narrow, by our tests."], "values": {"mean_charges_e": {"Rb": 0.91, "Na": 0.91, "Al": 2.63, "F": -0.89}, "mean_basin_volumes_Å3": {"Rb": 25.4, "Na": 8.5, "Al": 3.0, "F": 15.5}}, "structure": {"cell": {"a": 5.777, "b": 5.788, "c": 10.024, "beta": 124.21}, "sites": [["Rb", "2a", 0, 0, 0], ["Na", "4e", 0.287, 0.0781, 0.7785], ["Al", "2d", 0.5, 0, 0.5], ["F", "4e", 0.1482, 0.0427, 0.3179], ["F", "4e", 0.3621, 0.6191, 0.1099], ["F", "4e", 0.4779, 0.212, 0.0589]], "relaxed_in": "r²SCAN", "starting_structure": "a calculated one from the Alexandria database"}, "ground_state": {"method": "r²SCAN", "program": "our DFT code", "energy_above_hull_meV_per_atom": 70, "magnetic_order": "none"}, "run_times": {"this_property": ["Our DFT code, r²SCAN single point with Bader charges (20 atoms, 150 k-points): 12 s on 16 vCPUs (Intel Xeon)."]}}